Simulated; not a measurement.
{"formula": "Ba2SiO2S2", "space_group": "P2_1/m", "property": "refractive index and optical absorption", "method": {"name": "r²SCAN by independent particles, moved to HSE06's gap, without excitons, local fields, phonons or spin–orbit coupling", "program": "dft", "known_error": "In our tests on 54 crystals with direct gaps over 1.2 eV, it missed the refractive index measured below the gap by 3% on average, while Abbe numbers were about a quarter too high, and absorption near the edge was often only half the measured."}, "notes": ["Coordinates of k are in the reciprocal axes of the conventional cell.", "The remaining notes are on the crystal's structure and ground state.", "The gap in r²SCAN is typically 20 to 30% too narrow, by our tests."], "values": {"refractive_index_at_long_wavelengths": 1.97, "electronic_permittivity": 3.9, "refractive_index_at_589_nm": 2.02, "refractive_index_at_589_nm_by_polarisation": {"along b": 1.99, "at 35° from a": 2.01, "at 16° from c": 2.07}, "birefringence_at_long_wavelengths": 0.073, "birefringence_at_589_nm": 0.081, "abbe_number": 30, "onset_of_direct_absorption_at_1_per_μm_eV": 4.95, "onset_above_band_gap_eV": 0.63, "onset_of_direct_absorption_at_10_per_μm_eV": 5.63, "direct_absorption_at_589_nm_per_μm": 0, "efficiency_of_an_ideal_solar_cell_0.5_μm_thick_by_direct_absorption_percent": 0.0}, "structure": {"cell": {"a": 6.563, "b": 6.146, "c": 8.085, "beta": 108.3}, "sites": [["Ba", "2e", 0.1901, 0.25, 0.0265], ["Ba", "2e", 0.2257, 0.25, 0.5549], ["Si", "2e", 0.7896, 0.25, 0.2068], ["O", "4f", 0.0596, 0.5337, 0.7473], ["S", "2e", 0.5921, 0.25, 0.3718], ["S", "2e", 0.6354, 0.25, 0.9317]], "relaxed_in": "r²SCAN", "starting_structure": "a calculated one from the Open Quantum Materials Database"}, "ground_state": {"method": "r²SCAN", "program": "dft", "energy_above_hull_meV_per_atom": 110, "magnetic_order": "none"}, "notes_on_the_results": {"notes": ["Every transition is moved up by 0.68 eV, which makes the least direct gap 4.33 eV, as in HSE06. That is also its band gap.", "The transition across r²SCAN's least direct gap, at the zone-boundary point k = (0.5, 0, 0), is forbidden or nearly so: its Kane energy 2|p|²/m is under 0.01 eV. The first transition at that point whose mean Kane energy is 1 eV or more lies 1.50 eV higher.", "Direct absorption that is under 1 per μm, but can still matter in a thick piece, begins at the least direct gap of 4.33 eV.", "Some polarisation reaches 1 per μm at 4.93 eV, and at 5.32 eV all of them do, a spread of 0.39 eV. The first polarisation lies at 23° from c and the last at 38° from a, 87° apart.", "Up to 11 eV, the mean ε₂, smoothed by 0.1 eV, has a peak of 6.4 at 7.1 eV.", "The onsets share the error of HSE06's gap. In our tests on crystals other than halides to which it gave 4 to 6 eV, HSE06 missed 14 measured band gaps by 0.4 eV on average, nearly always too narrow, and 28 edges of absorption by as much, either way."]}, "run_times": {"this_property": ["HSE06 single point with band energies (14 atoms, 3×3×3 k-mesh, bands at 4 k-points): 15 s on 16 vCPUs (AMD EPYC).", "r²SCAN single point with independent-particle optics (14 atoms, 60 k-points, 30-point k-mesh for the optics, 127 bands, k·p interpolation between the k-points): 48 s on 4 vCPUs (AMD EPYC).", "r²SCAN single point with independent-particle optics (14 atoms, 60 k-points, 1 k-point for the optics, 51 empty bands): 21 s on 4 vCPUs (AMD EPYC).", "Together these used 8.6 vCPU-minutes."]}}